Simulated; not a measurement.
{"formula": "Sr2NiFeO6", "space_group": "Fm-3m", "property": "Bader charges", "method": {"name": "r²SCAN+U (U = 2.4 eV on Ni and 2.5 eV on Fe), with Bader's analysis of the density", "program": "our DFT code", "known_error": "In our tests on over 100 crystals, our DFT code's and VASP's mean charges of an element differed by 0.01 e in the median, and by about 0.3 e at most, in perchlorates, where our DFT code's match a calculation with all the electrons."}, "notes": ["A Bader charge is not an oxidation state: in a salt it's usually smaller, and in an alloy it also counts how the atoms share the space.", "Our own script averages the atoms' charges, and gives any maximum of the density on a bond between two like atoms of a non-metal or metalloid to those atoms.", "Electrons between the atoms, as in an electride, count as an atom's unless the density has a maximum there.", "The remaining notes are on the crystal's structure and ground state.", "r²SCAN+U can choose the wrong magnetic order, or give one to a crystal that really has none."], "caution": "The crystal's structure or ground state is in some doubt; see the notes after the results.", "values": {"mean_charges_e": {"Sr": 1.63, "Ni": 1.5, "Fe": 1.97, "O": -1.12}, "mean_basin_volumes_Å3": {"Sr": 14.9, "Ni": 7.1, "Fe": 6.4, "O": 11.5}}, "structure": {"cell": {"a": 7.653}, "sites": [["Sr", "8c", 0.25, 0.25, 0.25], ["Ni", "4a", 0, 0, 0], ["Fe", "4b", 0.5, 0.5, 0.5], ["O", "24e", 0.2528, 0, 0]], "relaxed_in": "r²SCAN+U (U = 2.4 eV on Ni and 2.5 eV on Fe)", "starting_structure": "a calculated one from the Alexandria database"}, "ground_state": {"method": "r²SCAN+U", "program": "our DFT code", "energy_above_hull_meV_per_atom": 61, "magnetic_order": "ferromagnetic"}, "notes_on_the_results": {"notes": ["The remaining notes are on the crystal's structure and ground state.", "The crystal comes out as a metal with its U, which suits insulators: a U favours moments, and an order of charges or orbitals that would open a gap can be missed."]}, "run_times": {"this_property": ["Our DFT code, r²SCAN+U single point with Bader charges (10 atoms, 9×9×9 k-mesh, spin-polarised): 31 s on 4 vCPUs (AMD EPYC)."]}}